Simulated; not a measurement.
{"formula": "YScGe2O7", "space_group": "C2", "property": "spin–orbit splittings at the band edges", "method": {"name": "r²SCAN with spin–orbit coupling", "program": "dft", "known_error": "In our tests on 11 semiconductors with no atom heavier than tellurium, r²SCAN's split-off energies were typically 5% under the measured ones (in Carrier and Wei, arXiv:cond-mat/0403409), while its gaps are usually too narrow, and its spin splittings have had only one test against measurement (Sakano et al., arXiv:1205.3005)."}, "notes": ["The bands, and so the gap, were made self-consistent with spin–orbit coupling, with no atom moved.", "The remaining notes are on the crystal's structure and ground state.", "The gap in r²SCAN is typically 20 to 30% too narrow, by our tests."], "structure": {"cell": {"a": 6.824, "b": 8.824, "c": 4.885, "beta": 101.49}, "sites": [["Y", "2a", 0, 0, 0], ["Sc", "2a", 0, 0.6088, 0], ["Ge", "4c", 0.2279, 0.292, 0.4137], ["O", "2b", 0, 0.2335, 0.5], ["O", "4c", 0.1023, 0.7995, 0.2692], ["O", "4c", 0.214, 0.4584, 0.2174], ["O", "4c", 0.2384, 0.6359, 0.7938]], "relaxed_in": "r²SCAN", "starting_structure": "a calculated one from the Alexandria database"}, "values": {"r²SCAN_gap_without_the_coupling_eV": 4.82, "r²SCAN_gap_with_the_coupling_eV": 4.82, "valence_top_at": "Γ", "conduction_bottom_at": "Γ", "valence_spin_splitting_meV": 0, "valence_spin_splitting_coefficient_α_eV_Å": "under 0.05", "conduction_spin_splitting_meV": 0, "conduction_spin_splitting_coefficient_α_eV_Å": "under 0.05"}, "ground_state": {"method": "r²SCAN", "program": "dft", "energy_above_hull_meV_per_atom": 7, "magnetic_order": "none"}, "notes_on_the_results": {"notes": ["Without the coupling, neither edge is a threefold level that lies clear of the other bands, so no split-off energy is given.", "Spins at the valence edge: the band's two branches lie within 1 meV of each other. Near Γ they have no splitting that is linear in k, or one with a coefficient under 0.05 eV Å. The fit gives about 0.006, which is too small to be resolved here.", "Spins at the conduction edge: the band's two branches lie within 1 meV of each other. Near Γ they have no splitting that is linear in k, or one with a coefficient under 0.05 eV Å. The fit gives about 0.009, which is too small to be resolved here."]}, "run_times": {"this_property": ["r²SCAN+SOC single point with band energies (11 atoms, 75 k-points, with a search for the band edges over many further k-points): 22 s on 16 vCPUs (AMD EPYC)."]}}